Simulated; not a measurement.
{"formula": "Cr2MnRh6", "space_group": "C2/m", "property": "magnetic ground state among collinear orders", "method": {"name": "r²SCAN", "program": "dft", "known_error": "On metals of V to Ni other than oxides and halides in our tests, it told rightly whether a magnet has a net moment or is an antiferromagnet in 82 of 96, made strong magnets' net moments 14% too large on average, and gave moments to 13 of 22 that have no magnetic order. Its competing phases and elements may have used any of our builds. Put on one zero, their energies agreed within 0.13 meV per atom in nine of ten, but about one magnetic run in fifty ended in another state."}, "notes": ["The moments are spins alone, and a site's is that within a sphere whose radius is about 0.4 of its atom's shortest bond.", "A label such as Rh1 counts that element's sites, in the structure's order.", "r²SCAN puts the magnetic metals Cr, Fe and Co too low in energy beside many of their compounds, so one that has been made can seem unstable, most of all where that element is among its competing phases.", "Plain r²SCAN's moments in the antiferromagnetic metals that we tested were about right where the measured ones are large, but 1 to 2 μB too high where those are about 2 μB or less. Plain r²SCAN also gives moments, small or large, to many metals that have no magnetic order."], "caution": "Some of these results are doubtful; see the notes after them.", "values": {"magnetic_order": "antiferromagnetic", "kind_of_order_is_decided_in_this_method": true, "net_moment_μB_per_formula_unit": 0.0, "site_moments_μB": {"Cr": [2.77, -2.77], "Mn": [3.67, -3.67], "Rh1": [0.07, -0.07], "Rh2": [0.14, -0.14], "Rh3": [0.09, -0.09]}, "list_of_orders": [{"order": "the ground state's order (spins opposed in all of the Cr–Mn pairs at 2.84 Å, none at 3.58 Å, all of the Cr–Cr pairs at 4.55 Å and none at 5.84 Å)", "energy_meV_per_magnetic_atom": -124}, {"order": "spins opposed in all of the Cr–Mn pairs at 2.84 Å, none at 3.58 Å, half of the Cr–Cr pairs at 4.55 Å and all at 5.84 Å", "energy_meV_per_magnetic_atom": -112}, {"order": "spins opposed in half of the Cr–Mn pairs at 2.84 Å, all at 3.58 Å, half of the Cr–Cr pairs at 4.55 Å and none at 5.84 Å", "energy_meV_per_magnetic_atom": -61}, {"order": "Cr opposed to Mn (spins opposed in all of the Cr–Mn pairs at 2.84 Å, all at 3.58 Å, none of the Cr–Cr pairs at 4.55 Å and none at 5.84 Å)", "energy_meV_per_magnetic_atom": -19.7}, {"order": "parallel spins", "energy_meV_per_magnetic_atom": 0}]}, "structure": {"cell": {"a": 8.373, "b": 3.82, "c": 8.01, "beta": 106.92}, "sites": [["Cr", "4i", 0.3256, 0, 0.7767], ["Mn", "2a", 0, 0, 0], ["Rh", "4i", 0.0026, 0, 0.3314], ["Rh", "4i", 0.3354, 0, 0.4476], ["Rh", "4i", 0.3367, 0, 0.1098]], "relaxed_in": "r²SCAN", "starting_structure": "a calculated one from the Alexandria database"}, "ground_state": {"method": "r²SCAN", "program": "dft", "energy_above_hull_meV_per_atom": 31}, "notes_on_the_results": {"notes": ["By their coarse meshes of k-points, the list's energies can be several meV off.", "Spins are opposed in all of the Cr–Mn pairs at 2.73 Å and in none at 3.67 Å. The spins form alternating (010) layers, 1.9 Å apart.", "This is the lowest state found from 14 collinear starts. The list's distances and energies, per Cr or Mn atom, are from rougher runs with fewer k-points, on the structure relaxed from parallel spins. With the two compared states relaxed and with the full k-points, this state lies 158 meV per Cr or Mn atom below parallel spins. The list leaves out further states, from −43 up."]}}